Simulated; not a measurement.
{"formula": "CaLa2Ru", "space_group": "C2/m", "property": "relaxed structure and formation energy", "method": {"name": "r²SCAN", "program": "dft", "known_error": "On alloys and other crystals with few anions or none in our tests, it missed measured formation enthalpies by 0.05 eV per atom and volumes by 1.5% on average. Its competing phases and elements may have used any of our builds. Put on one zero, their energies agreed within 0.13 meV per atom in nine of ten, but about one magnetic run in fifty ended in another state."}, "notes": ["A learned potential took the relaxation's first steps, and DFT finished it. No distortion of lower symmetry was looked for, except any that an order of spins or orbitals brings, so the crystal may be unstable against one.", "In our tests the cohesive energies of 22 transition metals missed by 0.4 eV per atom on average, and a compound carries its elements' errors in proportion.", "The states at the Fermi level are averaged over about 0.1 eV.", "A label such as La1 counts that element's sites, in the structure's order."], "structure": {"cell": {"a": 12.965, "b": 3.978, "c": 10.011, "beta": 90.2}, "sites": [["Ca", "4i", 0.1462, 0, 0.4295], ["La", "4i", 0.1473, 0, 0.0832], ["La", "4i", 0.4056, 0, 0.2474], ["Ru", "4i", 0.2296, 0, 0.7834]], "relaxed_in": "r²SCAN", "before_relaxation": {"source": "a calculated one from the Alexandria database", "space_group": "C2/m", "cell": {"a": 12.836, "b": 4.011, "c": 9.935, "beta": 90.39}, "sites": [["Ca", "4i", 0.1471, 0, 0.4301], ["La", "4i", 0.1468, 0, 0.0793], ["La", "4i", 0.4109, 0, 0.249], ["Ru", "4i", 0.2313, 0, 0.7828]]}}, "values": {"formation_energy_eV_per_atom": null, "cohesive_energy_eV_per_atom": 4.27, "band_gap_eV": 0.0, "states_at_fermi_level_per_eV_per_atom": 0.62, "unenhanced_sommerfeld_coefficient_mJ_per_K2_per_mol_of_atoms": 1.47, "density_g_per_cm3": 5.39, "volume_Å3_per_atom": 32.27, "magnetic_order": "ferrimagnetic", "kind_of_order_is_decided_in_this_method": false, "net_moment_μB_per_formula_unit": 0.04, "dimensions_of_bonding": 3, "is_polar": false, "nearest_neighbours_Å": {"La–Ru": 2.67, "Ca–Ru": 3.33}, "neighbours": {"Ca": "3 Ru (2 at 3.33 and 1 at 3.70 Å), 6 La at 3.47 to 4.12 Å and 5 Ca (2 at 3.63, 2 at 3.98 and 1 at 4.05 Å)", "La1": "3 Ru (2 at 2.88 and 1 at 3.19 Å), 1 Ca at 3.47 Å and 10 La at 3.72 to 4.16 Å", "La2": "2 Ru at 2.67 Å (96° apart), 7 La at 3.73 to 4.06 Å and 5 Ca (1 at 3.83, 2 at 3.86 and 2 at 4.12 Å)", "Ru": "5 La (2 at 2.67, 2 at 2.88 and 1 at 3.19 Å) and 3 Ca (2 at 3.33 and 1 at 3.70 Å)"}, "shortest_distances_of_other_pairs_Å": {"Ru–Ru": 3.98}, "energy_above_hull_meV_per_atom": null}, "notes_on_the_results": {"notes": ["Relaxing this order promised next to no gain, so its structure is the one that was relaxed without spin.", "The energy above the hull has no value, since the competing phases weren't searched for spins that no one atom holds, which could lower them too. Nor were the elements, so the formation energy, which such spins could change by much of its size, has no value either.", "The magnetic order is undecided, since the lowest states are too close to rank with confidence. The spin density's absolute value adds up to 0.53 μB per formula unit, and the moments within atomic spheres, without their signs, to 0.03. Before it's relaxed, this state lies 1.6 meV per atom below the one without spin, and 1.7 on a finer k-mesh. DFT often gives a metal weak moments that the real one lacks, so this one's may not be real."]}, "run_times": {"relaxation_and_ground_state": ["The learned potential PET-MAD, first guess at the structure, which DFT may not use (8 atoms): 13 s on 4 vCPUs (AMD EPYC).", "r²SCAN single point, 2 runs (8 atoms): 17 s (144 k-points, light settings) and 47 s (40 k-points, spin-polarised) on 4 vCPUs (AMD EPYC).", "r²SCAN single point, 3 runs (8 atoms): from 12 s (400 k-points) to 15 s (144 k-points, spin-polarised, light settings) on 16 vCPUs (AMD EPYC), summing to 40 s.", "r²SCAN relaxation (8 atoms, 160 k-points, 6 steps): 18 s on 16 vCPUs (AMD EPYC).", "r²SCAN single point, 19 runs: from 29 s (8 atoms, 96 k-points, light settings) to 9.6 min (8 atoms, 864 k-points, spin-polarised) on 4 vCPUs (Intel Xeon), summing to 50 min.", "r²SCAN single point with band energies (8 atoms, 400 k-points, bands at 239 k-points, spin-polarised): 5.2 min on 4 vCPUs (Intel Xeon).", "Together these used 4.0 vCPU-hours."]}}